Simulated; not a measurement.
{"formula": "LiPbNpBr6", "space_group": "P-31c", "property": "relaxed structure and formation energy", "method": {"name": "r²SCAN+U (U = 1 eV on Np)", "program": "dft", "known_error": "On 18 oxides and halides of Np and Pu in our tests, each left out of the fit of its elements' energies, it missed measured formation enthalpies by 0.04 eV per atom on average, but, partly against estimated enthalpies, it put some halides 0.05 to 0.27 too low."}, "notes": ["A learned potential took the relaxation's first steps, and DFT finished it. No distortion of lower symmetry was looked for, except any that an order of spins or orbitals brings, so the crystal may be unstable against one.", "The values with spin–orbit coupling rest on a further run, with no atom moved and the spins started along c. All the others leave it out. Without spin–orbit coupling, the formation energy of a compound of Pb or Bi is probably too low.", "The hull is built from a list of measured and predicted phases of these elements, in the same method. Most of those were relaxed by a learned potential and then loosely by DFT, which in a few left the potential's cell as it was.", "The energies of the metals with a U, and of O₂, F₂ and Cl₂, each have a shift that is fitted to measured formation enthalpies.", "In our tests on halides, partly against estimated enthalpies, the method favoured trivalent Np too much, by up to 0.25 eV per atom, which bears on the energy above the hull.", "The formation energy is relative to bcc Li, fcc Pb, Np's fitted energy and solid Br₂.", "Our list of phases has no other structure of this formula, so none was compared.", "The moments on neptunium are the spins alone, without the orbital moment, which opposes the spin and is usually as large or larger. The real moments on neptunium, and their order, may be quite different, or they may vanish.", "Neptunium has no stable isotope, so this crystal is radioactive.", "The formation energy isn't corrected for spin–orbit coupling.", "In our tests on NpO₂ and PuO₂, the gap in r²SCAN+U was 0.9 to 1.4 eV too narrow (against the measured gaps in McCleskey et al., J. Appl. Phys. 113, 013515, 2013).", "With spin–orbit coupling a gap in r²SCAN+U is usually too narrow, so it needn't be nearer the real one than the gap without.", "r²SCAN+U can choose the wrong magnetic order, or give one to a crystal that really has none."], "caution": "Some of these results are doubtful; see the notes after them.", "structure": {"cell": {"a": 7.178, "c": 13.328}, "sites": [["Li", "2c", "1/3", "2/3", 0.25], ["Pb", "2b", 0, 0, 0], ["Np", "2d", "2/3", "1/3", 0.25], ["Br", "12i", 0.0141, 0.3589, 0.1278]], "relaxed_in": "r²SCAN+U (U = 1 eV on Np)", "before_relaxation": {"source": "a calculated one from the Alexandria database", "space_group": "P-31c", "cell": {"a": 7.232, "c": 13.306}, "sites": [["Li", "2c", "1/3", "2/3", 0.25], ["Pb", "2b", 0, 0, 0], ["Np", "2d", "2/3", "1/3", 0.25], ["Br", "12i", 0.0117, 0.3574, 0.1302]]}}, "values": {"formation_energy_eV_per_atom": -1.586, "energy_above_hull_meV_per_atom": 36, "band_gap_eV": 2.72, "gap_is_direct": false, "least_direct_gap_eV": 2.75, "density_g_per_cm3": 5.2, "volume_Å3_per_atom": 33.04, "magnetic_order": "ferromagnetic", "kind_of_order_is_decided_in_this_method": false, "net_moment_μB_per_formula_unit": 4.0, "band_gap_with_spin_orbit_eV": 1.83, "dimensions_of_bonding": 3, "is_polar": false, "nearest_neighbours_Å": {"Li–Br": 2.78, "Np–Br": 2.91, "Pb–Br": 3.05}, "neighbours": {"Li": "6 Br at 2.78 Å [LiBr₆ octahedron]", "Pb": "6 Br at 3.05 Å [PbBr₆ octahedron]", "Np": "6 Br at 2.91 Å [NpBr₆ octahedron, angles 84 to 93°]", "Br": "1 Li at 2.78 Å, 1 Np at 2.91 Å and 1 Pb at 3.05 Å"}, "lowest_mixture_of_other_formulas": [{"formula": "NpBr3", "space_group": "P6_3/m", "share_of_atoms": 0.444, "formation_energy_eV_per_atom": -1.975, "structure_is_from": "the Materials Project"}, {"formula": "PbBr2", "space_group": "C2/c", "share_of_atoms": 0.333, "formation_energy_eV_per_atom": -1.07, "structure_is_from": "our own calculations"}, {"formula": "LiBr", "space_group": "P6_3mc", "share_of_atoms": 0.222, "formation_energy_eV_per_atom": -1.743, "structure_is_from": "the Materials Project"}], "energy_above_that_mixture_meV_per_atom": 36}, "notes_on_the_results": {"notes": ["Through its 6 Br, Li shares edges with 3 Np, and corners with 6 Pb. Through its 6 Br, Pb shares corners with 6 Li and 6 Np. Through its 6 Br, Np shares edges with 3 Li, and corners with 6 Pb.", "The PbBr₂ in the mixture lies 8 meV per atom below a measured form, which is in space group Pnma (COD 9009196).", "The LiBr in the mixture lies 7 meV per atom below its usual form, which is in space group Fm-3m (COD 9008664).", "The magnetic order is undecided, since the lowest states are too close to rank with confidence. The spins lie 7.2 Å or more apart and hardly couple, so they would be paramagnetic at all but the lowest temperatures.", "The gap depends on the order: in r²SCAN+U and on the same k-points, another state, with opposed spins and no net moment, has a gap that is 0.06 eV wider.", "Occupations of the f shells' natural orbitals, out of 1 for each spin, with U = 1 eV on Np: Np, majority 1.00 × 4, 0.04 × 2, 0.01 and minority 0.03 × 3, 0.01 × 3, 0.00. These 5f orbitals are found without spin–orbit coupling, which would mix them, so the real states are combinations of them.", "The electrons with a U may settle in several states, and this is the lowest that a search found in this cell.", "The band gap is indirect, from Γ to a point near k = (0.2, 0.2, 0). Both edges of the gap belong to the majority spin. The least direct gap within one spin lies at Γ. Here k is in the reciprocal axes of the conventional cell."]}, "run_times": {"relaxation_and_ground_state": ["The learned potential PET-OMat, first guess at the structure, which DFT may not use (18 atoms): 11 s on 4 vCPUs (AMD EPYC).", "r²SCAN+U single point, 6 runs (18 atoms, spin-polarised): from 31 s (12 k-points, light settings) to 2.0 min (32 k-points) on 4 vCPUs (Intel Xeon), summing to 8.2 min.", "r²SCAN+U single point, 6 runs (spin-polarised): from 34 s to 57 s (both of those: 36 atoms, 16 k-points, light settings) on 16 vCPUs (Intel Xeon), summing to 4.7 min.", "r²SCAN+U search for the lowest filling of the orbitals, 2 runs (18 atoms, 2×2×2 k-mesh, spin-polarised, light settings): 30 to 33 s each on 4 vCPUs (Intel Xeon).", "r²SCAN+U relaxation (18 atoms, 32 k-points, spin-polarised, 5 steps): 1.9 min on 16 vCPUs (Intel Xeon).", "r²SCAN+U single point with band energies, 3 runs (18 atoms, spin-polarised): from 35 s (12 k-points, bands at 12 k-points) to 52 s (75 k-points, bands at 26 k-points) on 16 vCPUs (Intel Xeon), summing to 2.1 min.", "r²SCAN+U+SOC single point with band energies, 2 runs (18 atoms, 12 k-points): 2.3 min (bands at 12 k-points) and 10 min (with a search for the band edges over many further k-points) on 16 vCPUs (Intel Xeon).", "Together these used 6.4 vCPU-hours."]}}